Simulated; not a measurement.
{"formula": "Ba4HfO6", "space_group": "R-3c", "property": "Seebeck coefficient against doping and temperature", "of": {"carriers": "holes"}, "method": {"name": "Boltzmann equation at a constant relaxation time, on r²SCAN's bands with spin–orbit coupling", "program": "The DFT code and BoltzTraP2 26.3.1", "known_error": "In our only tests with gaps over 1 eV in r²SCAN, on three oxides and TiCoSb, whose gaps reach 2.2 eV, it fell short of all 14 measured coefficients, typically by a third."}, "notes": ["BoltzTraP2 interpolated the bands from 49 k-points that symmetry leaves distinct, and misses further points near the edges by about 4 meV.", "Each mass is that of one parabolic band with as many holes and the same conductivity or Seebeck coefficient.", "The values without an axis are for grains of all orientations side by side.", "While one sign of carrier conducts, the coefficient depends on how the relaxation time changes with energy, and not on its length. The second set of values has scattering in proportion to the density of states, which in doped crystals missed measurements by more, nearly always falling short, and sometimes had the wrong sign.", "Doping only moves the Fermi level in the static crystal's bands, which is crude at 10²¹ per cm³. Phonon drag and polarons are left out, and whether the crystal can be so doped or so heated isn't calculated.", "The remaining notes are on the crystal's structure and ground state.", "The gap in r²SCAN is typically 20 to 30% too narrow, by our tests."], "caution": "Some of these results are doubtful; see the notes after them.", "structure": {"cell": {"a": 10.391, "c": 12.909}, "sites": [["Ba", "6a", 0, 0, 0.25], ["Ba", "18e", 0.3612, 0, 0.25], ["Hf", "6b", 0, 0, 0], ["O", "36f", 0.0229, 0.1762, 0.4043]], "relaxed_in": "r²SCAN", "starting_structure": "a calculated one from the Alexandria database"}, "values": {"net_doping_per_cm3": [1e+18, 1e+19, 1e+20, 1e+21], "seebeck_coefficient_microvolt_per_K": {"300 K": [550, 355, 178, 76], "600 K": [689, 492, 299, 138], "900 K": [768, 570, 374, 191]}, "seebeck_coefficient_with_scattering_by_density_of_states_microvolt_per_K": {"300 K": [469, 273, 96, -23], "600 K": [592, 394, 201, 31], "900 K": [672, 474, 277, 90]}, "seebeck_coefficient_by_axis_microvolt_per_K": {"a": {"300 K": [554, 358, 181, 85], "600 K": [703, 505, 313, 156], "900 K": [787, 589, 393, 211]}, "c": {"300 K": [549, 353, 176, 71], "600 K": [682, 484, 291, 126], "900 K": [756, 558, 362, 177]}}, "conductivity_over_relaxation_time_1e18_per_ohm_m_s": {"300 K": [0.017, 0.17, 1.5, 8.0], "600 K": [0.0083, 0.083, 0.78, 5.4], "900 K": [0.0046, 0.046, 0.45, 3.6]}, "conductivity_over_relaxation_time_by_axis_1e18_per_ohm_m_s": {"a": {"300 K": [0.0088, 0.087, 0.76, 4.4], "600 K": [0.0045, 0.045, 0.43, 3.1], "900 K": [0.0027, 0.027, 0.26, 2.2]}, "c": {"300 K": [0.034, 0.33, 2.9, 15], "600 K": [0.016, 0.16, 1.5, 9.9], "900 K": [0.0083, 0.083, 0.81, 6.4]}}, "fermi_level_below_the_valence_band_top_eV": {"300 K": [-0.1, -0.04, 0.03, 0.13], "600 K": [-0.29, -0.17, -0.05, 0.09], "900 K": [-0.52, -0.35, -0.17, 0.02]}, "conductivity_mass_in_electron_masses": {"300 K": [1.6, 1.7, 1.9, 3.5], "600 K": [3.4, 3.4, 3.6, 5.2], "900 K": [6.1, 6.2, 6.3, 7.8]}, "seebeck_mass_in_electron_masses": {"300 K": [1.6, 1.6, 1.7, 2.6], "600 K": [2.3, 2.3, 2.3, 2.7], "900 K": [2.8, 2.8, 2.8, 3.0]}, "highest_power_factor_over_relaxation_time_1e10_W_per_m_K2_s": {"300 K": 4.9, "600 K": 11, "900 K": 13}, "doping_at_that_power_factor_per_cm3": {"300 K": 3e+20, "600 K": 6e+20, "900 K": 1e+21}, "seebeck_coefficient_at_that_power_factor_microvolt_per_K": {"300 K": 126, "600 K": 166, "900 K": 191}, "gap_of_these_bands_eV": 3.51}, "ground_state": {"method": "r²SCAN", "program": "dft", "energy_above_hull_meV_per_atom": 58, "magnetic_order": "none"}, "notes_on_the_results": {"notes": ["The bands have a gap of 3.51 eV, against a gap of 3.52 eV without spin–orbit coupling.", "Within 0.3 eV of their top, the valence bands have maxima at Γ (one valley), at Γ (one valley, 0.14 eV lower) and at Γ (one valley, 0.23 eV lower).", "The highest power factor is sought among the dopings of 10¹⁷ to 10²¹ per cm³ that give the coefficient the carriers' own sign, and leave the Fermi level within 0.5 eV of the gap. At 900 K it is still rising at one of those limits."]}, "run_times": {"this_property": ["r²SCAN+SOC single point with band energies, 2 runs (22 atoms, 3×3×3 k-mesh): 19 s (bands at 16 k-points) and 43 s (bands at 57 k-points) on 16 vCPUs (AMD EPYC).", "BoltzTraP2, band interpolation and Boltzmann transport (22 atoms, 26 bands, 49 irreducible k-points): 5 s on 4 vCPUs (AMD EPYC).", "BoltzTraP2, band interpolation and search for valleys (22 atoms, 26 bands, 49 irreducible k-points): 2 s on 4 vCPUs (AMD EPYC).", "Together these used 17 vCPU-minutes."]}}